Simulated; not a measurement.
{"formula": "Ca2NiAl4Sn2", "space_group": "I4/mmm", "property": "plasma frequency and Fermi velocity", "method": {"name": "r²SCAN", "program": "The DFT code and BoltzTraP2 26.3.1", "known_error": "In our tests on 28 metals, its plasma frequencies missed the measured ones by 13% in the median and were mostly too high, most of all in the magnets Fe and FeSn, at 1.7 and 2.6 times the measured."}, "notes": ["BoltzTraP2 interpolated the bands from 264 irreducible k-points. The sums over the Fermi surface are at 300 K, without spin–orbit coupling. The plasma frequency is Drude's, unscreened. All electrons are taken to have one mean free path λ, which isn't calculated. Correlations that make electrons heavier are left out."], "values": {"plasma_frequency_eV": 2.44, "rms_fermi_velocity_1e5_m_per_s": 3.84, "resistivity_times_mean_free_path_1e-16_ohm_m2": 35.8, "lowest_plasma_frequency_eV": 1.84, "highest_plasma_frequency_eV": 2.69, "resistivity_times_mean_free_path_along_best_axis_1e-16_ohm_m2": 30.3, "resistivity_times_mean_free_path_along_worst_axis_1e-16_ohm_m2": 56.5}, "structure": {"cell": {"a": 4.305, "c": 20.489}, "sites": [["Ca", "4e", 0, 0, 0.1823], ["Ni", "2a", 0, 0, 0], ["Al", "8g", 0, 0.5, 0.063], ["Sn", "4e", 0, 0, 0.3444]], "relaxed_in": "r²SCAN", "starting_structure": "a calculated one, made by putting other elements into a structure from the Materials Project or the Crystallography Open Database and relaxing it with the learned potential PET-OMat"}, "ground_state": {"method": "r²SCAN", "program": "dft", "energy_above_hull_meV_per_atom": 21, "magnetic_order": "none"}, "notes_on_the_results": {"notes": ["The plasma frequency is 2.69 eV in the ab plane and 1.84 along c, with a root mean square of 2.44. On their own k-mesh, these sums have 0.33 states per eV and atom at the Fermi level.", "The resistivity times λ is 30.3 × 10⁻¹⁶ Ω m² in the ab plane and 56.5 along c, with a harmonic mean of 35.8."]}, "run_times": {"this_property": ["r²SCAN single point with band energies, 2 runs (9 atoms, 243 k-points): 16 s (bands at 60 k-points) and 16 s (bands at 108 k-points) on 4 vCPUs (AMD EPYC).", "r²SCAN single point with band energies, 3 runs (9 atoms, 243 k-points): from 8 s (bands at 264 k-points) to 10 s (bands at 320 k-points) on 16 vCPUs (AMD EPYC), summing to 26 s.", "BoltzTraP2, band interpolation and Boltzmann transport, 3 runs (9 atoms, 5 bands): from 4 s (264 irreducible k-points) to 6 s (108 irreducible k-points) on 4 vCPUs, summing to 15 s.", "Together these used 10 vCPU-minutes."]}}